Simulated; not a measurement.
{"formula": "La5Ta2O12", "space_group": "C2/m", "property": "altermagnetism and spin splitting", "method": {"name": "r²SCAN", "program": "dft", "known_error": "Its classing of a given order agreed with a second analysis for all 137 antiferromagnets in our tests, so it is as sure as the calculated order and structure."}, "notes": ["The values leave out spin–orbit coupling.", "The remaining notes are on the crystal's structure and ground state.", "r²SCAN can choose the wrong magnetic order, or give one to a crystal that really has none."], "caution": "The crystal's structure or ground state is in some doubt; see the notes after the results.", "values": {"is_altermagnet": false, "largest_spin_moment_within_a_sphere_μB": 0.16}, "structure": {"cell": {"a": 12.988, "b": 6.112, "c": 7.846, "beta": 107.43}, "sites": [["La", "2a", 0, 0, 0], ["La", "4i", 0.3072, 0, 0.1406], ["La", "4i", 0.3077, 0, 0.6685], ["Ta", "4h", 0, 0.2348, 0.5], ["O", "4i", 0.0014, 0, 0.6844], ["O", "4i", 0.499, 0, 0.6717], ["O", "8j", 0.156, 0.2494, 0.0788], ["O", "8j", 0.1576, 0.2606, 0.5777]], "relaxed_in": "r²SCAN", "starting_structure": "a calculated one from the Alexandria database"}, "ground_state": {"method": "r²SCAN", "program": "dft", "energy_above_hull_meV_per_atom": 38, "magnetic_order": "antiferromagnetic"}, "notes_on_the_results": {"notes": ["In the calculated order, spins are parallel out to 2.87 Å, and opposed in all of the Ta–Ta pairs at 3.24 Å. The real crystal's pattern can be another.", "It isn't an altermagnet, since a translation takes one spin's atoms to the other's, which makes the two spins' bands the same at every k-point. None of the orders that were searched is one.", "The remaining notes are on the crystal's structure and ground state.", "Where a spin is spread over several atoms, as here, the gap in r²SCAN was typically about half of HSE06's in our tests."]}}